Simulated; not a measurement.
{"formula": "BaCaHgP2", "space_group": "Cmc2_1", "property": "relaxed structure and formation energy", "method": {"name": "r²SCAN+rVV10", "program": "our DFT code"}, "notes": ["A learned potential took the relaxation's first steps, and DFT finished it. No distortion of lower symmetry was looked for, except any that an order of spins or orbitals brings, so the crystal may be unstable against one.", "The values with spin–orbit coupling rest on a further run, with no atom moved. All the others leave it out. In our tests on six compounds, our DFT code and VASP differed by 0.01 eV per atom on average in the coupling's effect on the formation energy.", "The hull is built from a list of measured and predicted phases of these elements, in the same method. Most of those were relaxed by a learned potential and then loosely by DFT, which in a few left the potential's cell as it was.", "A label such as P1 counts that element's sites, in the structure's order.", "Our list of phases has no other structure of this formula, so none was compared.", "Without spin–orbit coupling, a narrow gap in r²SCAN+rVV10 of a compound of Sb, Te, Hg or Tl can be too wide as well as too narrow."], "structure": {"cell": {"a": 4.313, "b": 17.364, "c": 6.956}, "sites": [["Ba", "4a", 0, 0.1981, 0], ["Ca", "4a", 0, 0.0262, 0.3139], ["Hg", "4a", 0, 0.4031, 0.1472], ["P", "4a", 0, 0.1668, 0.5315], ["P", "4a", 0, 0.4446, 0.5251]], "relaxed_in": "r²SCAN+rVV10", "before_relaxation": {"source": "a calculated one from the Open Quantum Materials Database", "space_group": "Cmc2_1", "cell": {"a": 4.357, "b": 17.525, "c": 7.052}, "sites": [["Ba", "4a", 0, 0.198, 0], ["Ca", "4a", 0, 0.0268, 0.3205], ["Hg", "4a", 0, 0.4035, 0.1511], ["P", "4a", 0, 0.1671, 0.5349], ["P", "4a", 0, 0.4445, 0.5307]]}}, "values": {"formation_energy_eV_per_atom": -1.053, "energy_above_hull_meV_per_atom": 0, "cohesive_energy_eV_per_atom": 3.51, "band_gap_eV": 0.82, "gap_is_direct": true, "least_direct_gap_eV": 0.82, "density_g_per_cm3": 5.61, "volume_Å3_per_atom": 26.05, "magnetic_order": "none", "formation_energy_with_spin_orbit_eV_per_atom": -1.07, "band_gap_with_spin_orbit_eV": 0.82, "least_direct_gap_with_spin_orbit_eV": 0.82, "dimensions_of_bonding": 3, "is_polar": true, "nearest_neighbours_Å": {"Hg–P": 2.6, "Ca–P": 2.87, "Ba–P": 3.19}, "neighbours": {"Ba": "6 P (5 at 3.19 to 3.30 and 1 at 3.74 Å), 1 Ca at 3.70 Å and 3 Hg (1 at 3.70 and 2 at 3.71 Å) [BaP₆ octahedron, uneven bonds, angles 81 to 101°]", "Ca": "5 P (1 at 2.87, 2 at 2.97 and 2 at 2.99 Å) and 2 Hg at 3.25 Å", "Hg": "4 P (2 at 2.60, 1 at 2.73 and 1 at 2.78 Å) and 2 Ca at 3.25 Å [HgP₄ tetrahedron, angles 92 to 115°]", "P1": "2 Hg at 2.60 Å (112° apart), 1 Ca at 2.87 Å and 4 Ba (2 at 3.19, 1 at 3.30 and 1 at 3.74 Å)", "P2": "2 Hg at 2.73 and 2.78 Å, 4 Ca (2 at 2.97 and 2 at 2.99 Å) and 2 Ba at 3.29 Å"}, "shortest_distances_of_other_pairs_Å": {"Ca–Ca": 3.6}, "lowest_mixture_of_other_formulas": [{"formula": "CaP", "space_group": "P-62m", "share_of_atoms": 0.4, "formation_energy_eV_per_atom": -1.288, "structure_is_from": "the Materials Project"}, {"formula": "Ba3P4", "space_group": "Fdd2", "share_of_atoms": 0.35, "formation_energy_eV_per_atom": -1.186, "structure_is_from": "the Materials Project"}, {"formula": "BaHg4", "space_group": "I4/m", "share_of_atoms": 0.25, "formation_energy_eV_per_atom": -0.45, "structure_is_from": "Alexandria"}], "energy_above_that_mixture_meV_per_atom": -10}, "notes_on_the_results": {"notes": ["Through its 6 P, Ba shares a face with 1 Ca, edges with 6 Ba, 1 Ca and 3 Hg, and corners with 2 Ba (Ba–P–Ba 162°), 7 Ca and 6 Hg. Through its 5 P, Ca shares a face with 1 Ba, edges with 1 Ba, 4 Ca and 4 Hg, and corners with 7 Ba, 4 Ca (Ca–P–Ca 141°) and 2 Hg. Through its 4 P, Hg shares edges with 3 Ba and 4 Ca, and corners with 6 Ba, 2 Ca and 4 Hg (Hg–P–Hg 112 to 123°).", "The formation energy is relative to bcc Ba, fcc Ca, solid Hg and black P (measured enthalpies usually start from red P or else from white P, which lies higher).", "No moments survive from a start with parallel spins.", "The band gap is direct, at Γ."], "on_the_method": {"known_error": "On compounds with a large volume per atom in our tests, it missed measured formation enthalpies by 0.06 eV per atom and volumes by 1.7% on average. Its competing phases and elements may have used any of our builds. Put on one zero, their energies agreed within 0.13 meV per atom in nine of ten, but about one magnetic run in fifty ended in another state."}}, "run_times": {"relaxation_and_ground_state": ["Our DFT code, r²SCAN+rVV10 single point, 4 runs (10 atoms): from 16 s (48 k-points) to 40 s (192 k-points) on 4 vCPUs (Intel Xeon), summing to 1.7 min.", "Our DFT code, r²SCAN+rVV10 relaxation (10 atoms, 120 k-points, 5 steps): 18 s on 16 vCPUs (Intel Xeon).", "Our DFT code, r²SCAN+rVV10 single point with band energies (10 atoms, 120 k-points, bands at 118 k-points): 21 s on 16 vCPUs (Intel Xeon).", "Our DFT code, r²SCAN+rVV10 single point with band energies (10 atoms, 120 k-points, bands at 4 k-points): 29 s on 4 vCPUs (Intel Xeon).", "Our DFT code, r²SCAN+rVV10+SOC single point with band energies (10 atoms, 48 k-points, bands at 10 k-points): 21 s on 16 vCPUs (Intel Xeon).", "Together these used 25 vCPU-minutes."]}}